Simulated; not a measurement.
{"formula": "GaCr3VTe8", "space_group": "R3m", "property": "phonon spectrum", "method": {"name": "harmonic phonons by finite displacements in r²SCAN+rVV10", "program": "The DFT code for the forces and phonopy 4.13 for the interpolation, with our own scripts for the force constants and sums", "known_error": "In our tests on crystals that r²SCAN makes magnetic metals, the highest optical frequency at Γ, without any longitudinal shift, was typically 4% from the measured one and at worst 19% (12 crystals), but it gave a stable ferromagnet (hcp Co) a large imaginary mode in two programs."}, "notes": ["The force constants are from frozen waves at 4 distinct wavevectors, on a superlattice that is at least 15 Å across.", "The electrons are smeared by 0.15 eV, which weakens any anomaly that comes from the Fermi surface.", "The sums over the modes are given whether or not the crystal survives to each temperature, and leave out anharmonicity, thermal expansion, the electrons' part and the spins' part.", "The k-points can move a metal's low modes far: in our tests a denser mesh raised one by half in one metal, and made a large imaginary one real in another.", "An instability that the Fermi surface causes between the calculated wavevectors could be missed, as could a weak one to a uniform strain.", "The Debye temperature is that of a Debye spectrum with the same mean frequency, and can lie far from the usual one, which rests on the sound waves.", "The dispersion's lines are in the reciprocal axes of the conventional cell, and run from Γ up to the wave that doubles the primitive cell. A point with * is interpolated, which is least sure for the lowest branches, and can make a real mode imaginary.", "Wavevectors q are in the reciprocal axes of the conventional cell.", "The values leave out spin–orbit coupling.", "The remaining notes are on the crystal's structure and ground state.", "r²SCAN+rVV10 can give a metal moments that are too large, or that the real one lacks, and can choose the wrong order."], "caution": "Some of these results are doubtful; see the notes after them.", "values": {"has_imaginary_modes": null, "highest_frequency_cm-1": 241, "optical_frequencies_at_gamma_cm-1": [54, 54, 69, 70, 70, 75, 86, 86, 97, 97, 98, 100, 101, 101, 111, 111, 123, 126, 126, 130, 161, 184, 184, 198, 200, 200, 203, 204, 206, 206, 215, 215, 234, 234, 238, 241], "frequencies_at_zone_boundary_cm-1": {"q = (1/2, 0, 1/2)": [25, 37, 40, 56, 56, 64, 70, 77, 81, 84, 88, 91, 98, 102, 105, 107, 109, 111, 115, 115, 120, 121, 128, 144, 177, 186, 198, 199, 200, 204, 206, 209, 212, 214, 221, 228, 232, 235, 238], "q = (0, 0, 3/2)": [34, 34, 50, 50, 63, 72, 72, 73, 85, 85, 85, 93, 100, 100, 105, 108, 108, 108, 116, 116, 120, 120, 132, 144, 192, 192, 201, 201, 202, 204, 208, 208, 209, 213, 213, 232, 232, 235, 241], "q = (0, 1/2, 1)": [36, 47, 52, 52, 66, 72, 72, 76, 81, 85, 92, 93, 95, 98, 103, 105, 107, 113, 113, 118, 119, 124, 127, 143, 186, 188, 196, 200, 201, 205, 208, 209, 211, 214, 218, 231, 232, 233, 234]}, "dispersion_cm-1": {"(ζ, 0, 0)": {"ζ = 0": [0, 0, 0, 54, 54, 69, 70, 70, 75, 86, 86, 97, 97, 97, 100, 101, 101, 111, 111, 123, 126, 126, 130, 161, 184, 184, 198, 200, 200, 203, 204, 206, 206, 215, 215, 234, 234, 238, 241], "ζ = 3/4*": [33, 41, 45, 58, 62, 63, 70, 73, 81, 81, 86, 96, 99, 100, 104, 106, 108, 113, 114, 118, 120, 121, 130, 146, 184, 190, 198, 200, 204, 204, 206, 208, 210, 213, 216, 231, 233, 235, 238], "ζ = 3/2": [36, 47, 52, 52, 66, 72, 72, 76, 81, 85, 92, 93, 95, 98, 103, 105, 107, 113, 113, 118, 119, 124, 127, 143, 186, 188, 196, 200, 201, 205, 208, 209, 211, 214, 218, 231, 232, 233, 234]}, "(ζ, ζ, 0)": {"ζ = 0": [0, 0, 0, 54, 54, 69, 70, 70, 75, 86, 86, 97, 97, 97, 100, 101, 101, 111, 111, 123, 126, 126, 130, 161, 184, 184, 198, 200, 200, 203, 204, 206, 206, 215, 215, 234, 234, 238, 241], "ζ = 1/3*": [40, 47, 51, 56, 62, 67, 70, 73, 80, 81, 84, 94, 97, 102, 104, 106, 108, 114, 116, 118, 119, 120, 127, 143, 183, 185, 196, 199, 200, 207, 207, 208, 211, 215, 220, 230, 231, 234, 234], "ζ = 1/2": [36, 47, 52, 52, 66, 72, 72, 76, 81, 85, 92, 93, 95, 98, 103, 105, 107, 113, 113, 118, 119, 124, 127, 143, 186, 188, 196, 200, 201, 205, 208, 209, 211, 214, 218, 231, 232, 233, 234]}, "(0, 0, ζ)": {"ζ = 0": [0, 0, 0, 54, 54, 69, 70, 70, 75, 86, 86, 97, 97, 97, 100, 101, 101, 111, 111, 123, 126, 126, 130, 161, 184, 184, 198, 200, 200, 203, 204, 206, 206, 215, 215, 234, 234, 238, 241], "ζ = 3/4*": [22, 22, 45, 55, 55, 66, 70, 70, 82, 84, 84, 96, 99, 99, 103, 104, 104, 115, 115, 115, 124, 124, 131, 154, 188, 188, 200, 200, 201, 202, 206, 207, 207, 214, 214, 233, 233, 237, 240], "ζ = 3/2": [34, 34, 50, 50, 63, 72, 72, 73, 85, 85, 85, 93, 100, 100, 105, 108, 108, 108, 116, 116, 120, 120, 132, 144, 192, 192, 201, 201, 202, 204, 208, 208, 209, 213, 213, 232, 232, 235, 241]}}, "density_of_states": {"bin_width_cm-1": 20, "percent_of_modes": [0, 4, 7, 11, 11, 19, 6, 3, 0, 10, 18, 11, 0]}, "mean_frequency_cm-1": 137, "mean_frequency_by_element_cm-1": {"Ga": 160, "Cr": 194, "V": 168, "Te": 108}, "debye_temperature_of_the_mean_frequency_K": 262, "widest_gap_cm-1": 16, "branch_groups": [{"branches": 23, "range_cm-1": [0, 132], "kinetic_energy_percent": {"Te": 86}}, {"branches": 1, "range_cm-1": [142, 161], "kinetic_energy_percent": {"Te": 95}}, {"branches": 11, "range_cm-1": [177, 221], "kinetic_energy_percent": {"Cr": 44, "Te": 23, "Ga": 17, "V": 16}}, {"branches": 4, "range_cm-1": [228, 241], "kinetic_energy_percent": {"Cr": 70, "Te": 18, "V": 12}}], "zero_point_energy_meV_per_atom": 25.4, "vibrational_free_energy_meV_per_atom": {"50 K": 24, "100 K": 19, "200 K": -5, "298 K": -41, "600 K": -193, "1000 K": -454}, "vibrational_entropy_J_per_K_mol_atoms": {"50 K": 5.8, "100 K": 15.5, "200 K": 29.9, "298 K": 39.2, "600 K": 56.2, "1000 K": 68.9}, "isochoric_heat_capacity_J_per_K_mol_atoms": {"50 K": 9.9, "100 K": 17.9, "200 K": 22.7, "298 K": 23.9, "600 K": 24.7, "1000 K": 24.8}, "isochoric_specific_heat_at_298_K_J_per_g_K": 0.239, "mean_on_site_force_constant_N_per_m": {"Ga": 119, "Cr": 125, "V": 96, "Te": 105}, "rms_displacement_along_one_axis_at_298_K_Å": null, "rms_displacement_along_one_axis_at_0_K_Å": null, "rms_displacement_by_axis_at_298_K_Å": null}, "structure": {"cell": {"a": 7.923, "c": 19.185}, "sites": [["Ga", "3a", 0, 0, 0], ["Cr", "9b", 0.1568, 0.8432, 0.4583], ["V", "3a", 0, 0, 0.6056], ["Te", "3a", 0, 0, 0.3743], ["Te", "3a", 0, 0, 0.8635], ["Te", "9b", 0.1505, 0.8495, 0.7075], ["Te", "9b", 0.1645, 0.8355, 0.2031]], "relaxed_in": "r²SCAN+rVV10", "starting_structure": "a calculated one, made by putting other elements into a structure from the Materials Project or the Crystallography Open Database and relaxing it with the learned potential PET-OMat"}, "ground_state": {"method": "r²SCAN+rVV10", "program": "dft", "energy_above_hull_meV_per_atom": 20, "magnetic_order": "ferromagnetic"}, "notes_on_the_results": {"notes": ["The mode of 25 cm⁻¹ at q = (1/2, 0, 1/2) is within the calculation's noise of zero, and so might be imaginary.", "The zone's boundary is listed only where a wave doubles the cell. The softest mode there has 72% of its kinetic energy on Te, 13% on Cr and 13% on V, and moves the atoms mostly perpendicular to c. V moves furthest.", "A mode at Γ or on the zone's boundary is too soft, beside the calculation's noise, to be sure of its frequency or that it's real, so the displacements are unsettled and may be far off, and the sums at 50 to 200 K are less sure than the rest.", "It's calculated as a metal, without LO–TO splitting, so if the real crystal has a gap, the top of each band of modes may be too low.", "The forces are those of its calculated ferromagnetic order at 0 K.", "The remaining notes are on the crystal's structure and ground state.", "The V ions lie on a symmetry axis and, by a rough count from the net moment, may have their d level partly filled, and no run started from a Jahn–Teller distortion that alternates from ion to ion. So r²SCAN+rVV10 could have missed a gap that needs such a distortion, or an order of the orbitals or charges.", "Spin–orbit coupling takes the ground state's density of states at the Fermi level from 0.15 to 0.26 per eV per atom."]}, "run_times": {"this_property": ["r²SCAN+rVV10 single point, 77 runs (spin-polarised): from 28 s (13 atoms, 128 k-points) to 2.7 min (26 atoms, 64 k-points) on 16 vCPUs, summing to 2.2 h.", "phonopy, phonon spectrum and thermal properties from given force constants (13 atoms): 2 s on 4 vCPUs (Intel Xeon).", "phonopy, phonon density of states from given force constants (13 atoms): 1 s on 4 vCPUs (Intel Xeon).", "phonopy, phonon dispersion from given force constants (13 atoms): 1 s on 4 vCPUs (Intel Xeon).", "Together these used 35 vCPU-hours."]}}